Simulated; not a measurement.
{"formula": "Ba8IrAu2", "space_group": "C2/m", "property": "Bader charges", "method": {"name": "r²SCAN+rVV10, with Bader's analysis of the density", "program": "our DFT code", "known_error": "In our tests on over 100 crystals, our DFT code's and VASP's mean charges of an element differed by 0.01 e in the median, and by about 0.3 e at most, in perchlorates, where our DFT code's match a calculation with all the electrons."}, "notes": ["Sites are numbered by element in the order of the structure's list, and are given only where an element's atoms differ by 0.05 e or more.", "A Bader charge is not an oxidation state: in a salt it's usually smaller, and in an alloy it also counts how the atoms share the space.", "Our own script averages the atoms' charges, and gives any maximum of the density on a bond between two like atoms of a non-metal or metalloid to those atoms.", "Electrons between the atoms, as in an electride, count as an atom's unless the density has a maximum there.", "The values leave out spin–orbit coupling."], "values": {"mean_charges_e": {"Ba": 0.64, "Ir": -2.05, "Au": -1.54}, "charges_of_unlike_sites_e": {"Ba1": 0.65, "Ba2": 0.17, "Ba3": 0.87}, "mean_basin_volumes_Å3": {"Ba": 50.9, "Ir": 43.6, "Au": 47.2}}, "structure": {"cell": {"a": 15.14, "b": 9.163, "c": 7.857, "beta": 91.18}, "sites": [["Ba", "4i", 0.1198, 0, 0.3065], ["Ba", "4i", 0.3692, 0, 0.6567], ["Ba", "8j", 0.1177, 0.2353, 0.8429], ["Ir", "2a", 0, 0, 0], ["Au", "4i", 0.261, 0, 0.9976]], "relaxed_in": "r²SCAN+rVV10", "starting_structure": "a calculated one from the Alexandria database"}, "ground_state": {"method": "r²SCAN+rVV10", "program": "our DFT code", "energy_above_hull_meV_per_atom": 51, "magnetic_order": "none"}, "notes_on_the_results": {"notes": ["The remaining notes are on the crystal's structure and ground state.", "Another structure of this formula, one from Alexandria in space group C2/m too but with its atoms arranged differently, lies 16 meV per atom below the crystal."]}, "run_times": {"this_property": ["Our DFT code, r²SCAN+rVV10 single point with Bader charges (11 atoms, 192 k-points): 46 s on 16 vCPUs (Intel Xeon)."]}}